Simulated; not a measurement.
{"series": "The ions of WCl₅₋ₙBrₙ, in the gas", "what_changes": "the number of Cl ligands that Br replaces, n", "about": "These values are gathered from the members' own records, and the series may have further members that aren't given here. A pair of members is compared in the methods that have both. The methods disagree on it if two put it in opposite orders, each by more than any stated margin, and it's otherwise too close to tell if one is within that margin. Signs are counted likewise. A percentage is null where the mean size is within the margin. Agreement between methods doesn't show that they're right.", "quantities": [{"quantity": "the vertical ionisation energy, in eV", "methods_and_checks": ["Single points in PySCF, in a triple-zeta basis with diffuse functions (quadruple zeta for CCSD(T)), on ωB97X-D3(BJ) structures, with a shared spin–orbit shift and, unless the value is vertical, zero-point energy. A member may never have been made. The check that follows covers only the members that are marked as within it. On 24 measured vertical ionisation energies of transition metals' compounds (d⁰ and d¹⁰ halides and oxides, metallocenes and two carbonyls), ωB97M-V is off by a mean of 0.22 eV (2.3%), which passes the limit of 5% that was set beforehand, as do its trends."], "members": [{"member": "WCl5", "ωB97M-V": 8.97, "PBE0-D3(BJ)": 8.68, "r²SCAN-D4": 8.4, "B2GP-PLYP-D3(BJ)": 8.47, "CCSD(T)": 8.68}, {"member": "WCl4Br", "ωB97M-V": 8.89, "PBE0-D3(BJ)": 8.58, "r²SCAN-D4": 8.31, "B2GP-PLYP-D3(BJ)": 8.35, "CCSD(T)": 8.58}, {"member": "WCl3Br2", "ωB97M-V": 8.8, "PBE0-D3(BJ)": 8.48, "r²SCAN-D4": 8.21, "B2GP-PLYP-D3(BJ)": 8.24, "CCSD(T)": 8.48}, {"member": "WCl2Br3", "note": "ωB97M-V is 0.35 eV from CCSD(T) for this value, so the main value is unsure.", "ωB97M-V": 8.77, "PBE0-D3(BJ)": 8.42, "r²SCAN-D4": 8.16, "B2GP-PLYP-D3(BJ)": 8.16, "CCSD(T)": 8.42}, {"member": "WClBr4", "note": "ωB97M-V is 0.38 eV from CCSD(T) for this value, so the main value is unsure.", "ωB97M-V": 8.74, "PBE0-D3(BJ)": 8.37, "r²SCAN-D4": 8.11, "B2GP-PLYP-D3(BJ)": 8.09, "CCSD(T)": 8.36}, {"member": "WBr5", "note": "ωB97M-V is 0.39 eV from CCSD(T) for this value, so the main value is unsure.", "ωB97M-V": 8.65, "PBE0-D3(BJ)": 8.28, "r²SCAN-D4": 8.02, "B2GP-PLYP-D3(BJ)": 7.98, "CCSD(T)": 8.27}], "agreement": {"margin": 0.05, "all methods": {"on_each_member's_sign": {"agree": 6, "disagree": 0}, "on_each_pair's_order": {"agree": 13, "disagree": 0, "too_close_to_tell": 2}}, "PBE0-D3(BJ) against ωB97M-V": {"on_each_member's_sign": {"agree": 6, "disagree": 0}, "on_each_pair's_order": {"agree": 13, "disagree": 0, "too_close_to_tell": 2}, "mean_difference": -0.335, "mean_absolute_difference_as_percent_of_the_mean_size": 3.8, "mean_absolute_difference_in_changes_between_members_as_percent_of_their_mean_size": 29.3}, "r²SCAN-D4 against ωB97M-V": {"on_each_member's_sign": {"agree": 6, "disagree": 0}, "on_each_pair's_order": {"agree": 13, "disagree": 0, "too_close_to_tell": 2}, "mean_difference": -0.602, "mean_absolute_difference_as_percent_of_the_mean_size": 6.8, "mean_absolute_difference_in_changes_between_members_as_percent_of_their_mean_size": 22.6}, "B2GP-PLYP-D3(BJ) against ωB97M-V": {"on_each_member's_sign": {"agree": 6, "disagree": 0}, "on_each_pair's_order": {"agree": 13, "disagree": 0, "too_close_to_tell": 2}, "mean_difference": -0.588, "mean_absolute_difference_as_percent_of_the_mean_size": 6.7, "mean_absolute_difference_in_changes_between_members_as_percent_of_their_mean_size": 59.1}, "CCSD(T) against ωB97M-V": {"on_each_member's_sign": {"agree": 6, "disagree": 0}, "on_each_pair's_order": {"agree": 13, "disagree": 0, "too_close_to_tell": 2}, "mean_difference": -0.338, "mean_absolute_difference_as_percent_of_the_mean_size": 3.8, "mean_absolute_difference_in_changes_between_members_as_percent_of_their_mean_size": 33.2}}}, {"quantity": "the adiabatic ionisation energy, in eV", "methods_and_checks": ["Single points in PySCF, in a triple-zeta basis with diffuse functions (quadruple zeta for CCSD(T)), on ωB97X-D3(BJ) structures, with a shared spin–orbit shift and, unless the value is vertical, zero-point energy. A member may never have been made. Each ion has the lowest form that any start reached. Other isomers weren't searched for, and may lie lower. The check that follows covers only the members that are marked as within it. On 23 measured adiabatic ionisation energies of transition metals' compounds (small oxides, carbonyls, Cp compounds and three monofluorides), ωB97M-V is off by a mean of 0.22 eV (2.9%), which passes the limit of 5% that was set beforehand, as do its trends."], "members": [{"member": "WCl5", "ωB97M-V": 8.82, "PBE0-D3(BJ)": 8.55, "r²SCAN-D4": 8.33, "B2GP-PLYP-D3(BJ)": 8.41, "CCSD(T)": 8.62}, {"member": "WCl4Br", "ωB97M-V": 8.75, "PBE0-D3(BJ)": 8.46, "r²SCAN-D4": 8.25, "B2GP-PLYP-D3(BJ)": 8.3, "CCSD(T)": 8.53}, {"member": "WCl3Br2", "ωB97M-V": 8.67, "PBE0-D3(BJ)": 8.36, "r²SCAN-D4": 8.15, "B2GP-PLYP-D3(BJ)": 8.19, "CCSD(T)": 8.44}, {"member": "WCl2Br3", "ωB97M-V": 8.59, "PBE0-D3(BJ)": 8.28, "r²SCAN-D4": 8.07, "B2GP-PLYP-D3(BJ)": 8.09, "CCSD(T)": 8.35}, {"member": "WClBr4", "ωB97M-V": 8.58, "PBE0-D3(BJ)": 8.25, "r²SCAN-D4": 8.04, "B2GP-PLYP-D3(BJ)": 8.03, "CCSD(T)": 8.32}, {"member": "WBr5", "ωB97M-V": 8.56, "PBE0-D3(BJ)": 8.21, "r²SCAN-D4": 8.01, "B2GP-PLYP-D3(BJ)": 7.99, "CCSD(T)": 8.28}], "agreement": {"margin": 0.05, "all methods": {"on_each_member's_sign": {"agree": 6, "disagree": 0}, "on_each_pair's_order": {"agree": 12, "disagree": 0, "too_close_to_tell": 3}}, "PBE0-D3(BJ) against ωB97M-V": {"on_each_member's_sign": {"agree": 6, "disagree": 0}, "on_each_pair's_order": {"agree": 12, "disagree": 0, "too_close_to_tell": 3}, "mean_difference": -0.31, "mean_absolute_difference_as_percent_of_the_mean_size": 3.6, "mean_absolute_difference_in_changes_between_members_as_percent_of_their_mean_size": 27.5}, "r²SCAN-D4 against ωB97M-V": {"on_each_member's_sign": {"agree": 6, "disagree": 0}, "on_each_pair's_order": {"agree": 12, "disagree": 0, "too_close_to_tell": 3}, "mean_difference": -0.52, "mean_absolute_difference_as_percent_of_the_mean_size": 6.0, "mean_absolute_difference_in_changes_between_members_as_percent_of_their_mean_size": 22.2}, "B2GP-PLYP-D3(BJ) against ωB97M-V": {"on_each_member's_sign": {"agree": 6, "disagree": 0}, "on_each_pair's_order": {"agree": 12, "disagree": 0, "too_close_to_tell": 3}, "mean_difference": -0.493, "mean_absolute_difference_as_percent_of_the_mean_size": 5.7, "mean_absolute_difference_in_changes_between_members_as_percent_of_their_mean_size": 59.3}, "CCSD(T) against ωB97M-V": {"on_each_member's_sign": {"agree": 6, "disagree": 0}, "on_each_pair's_order": {"agree": 12, "disagree": 0, "too_close_to_tell": 3}, "mean_difference": -0.238, "mean_absolute_difference_as_percent_of_the_mean_size": 2.8, "mean_absolute_difference_in_changes_between_members_as_percent_of_their_mean_size": 28.0}}}, {"quantity": "the adiabatic electron affinity, in eV", "methods_and_checks": ["Single points in PySCF, in a triple-zeta basis with diffuse functions (quadruple zeta for CCSD(T)), on ωB97X-D3(BJ) structures, with a shared spin–orbit shift and, unless the value is vertical, zero-point energy. A member may never have been made. Each ion has the lowest form that any start reached. Other isomers weren't searched for, and may lie lower. The check that follows covers only the members that are marked as within it. On 36 measured adiabatic electron affinities of transition metals' compounds (mostly oxides and carbonyls, with only two halides), ωB97M-V is off by a mean of 0.20 eV (9.8%), which passes the limit of 12% that was set beforehand, as do its trends."], "members": [{"member": "WCl5", "ωB97M-V": 3.58, "PBE0-D3(BJ)": 3.3, "r²SCAN-D4": 3.12, "B2GP-PLYP-D3(BJ)": 3.27, "CCSD(T)": 3.46}, {"member": "WCl4Br", "ωB97M-V": 3.63, "PBE0-D3(BJ)": 3.35, "r²SCAN-D4": 3.17, "B2GP-PLYP-D3(BJ)": 3.29, "CCSD(T)": 3.5}, {"member": "WCl3Br2", "ωB97M-V": 3.7, "PBE0-D3(BJ)": 3.41, "r²SCAN-D4": 3.24, "B2GP-PLYP-D3(BJ)": 3.33, "CCSD(T)": 3.56}, {"member": "WCl2Br3", "ωB97M-V": 3.71, "PBE0-D3(BJ)": 3.41, "r²SCAN-D4": 3.23, "B2GP-PLYP-D3(BJ)": 3.32, "CCSD(T)": 3.55}, {"member": "WClBr4", "ωB97M-V": 3.71, "PBE0-D3(BJ)": 3.4, "r²SCAN-D4": 3.23, "B2GP-PLYP-D3(BJ)": 3.3, "CCSD(T)": 3.56}, {"member": "WBr5", "ωB97M-V": 3.73, "PBE0-D3(BJ)": 3.4, "r²SCAN-D4": 3.24, "B2GP-PLYP-D3(BJ)": 3.29, "CCSD(T)": 3.56}], "agreement": {"margin": 0.05, "all methods": {"on_each_member's_sign": {"agree": 6, "disagree": 0}, "on_each_pair's_order": {"agree": 1, "disagree": 0, "too_close_to_tell": 14}}, "PBE0-D3(BJ) against ωB97M-V": {"on_each_member's_sign": {"agree": 6, "disagree": 0}, "on_each_pair's_order": {"agree": 6, "disagree": 0, "too_close_to_tell": 9}, "mean_difference": -0.298, "mean_absolute_difference_as_percent_of_the_mean_size": 8.1, "mean_absolute_difference_in_changes_between_members_as_percent_of_their_mean_size": 35.0}, "r²SCAN-D4 against ωB97M-V": {"on_each_member's_sign": {"agree": 6, "disagree": 0}, "on_each_pair's_order": {"agree": 8, "disagree": 0, "too_close_to_tell": 7}, "mean_difference": -0.472, "mean_absolute_difference_as_percent_of_the_mean_size": 12.8, "mean_absolute_difference_in_changes_between_members_as_percent_of_their_mean_size": 23.0}, "B2GP-PLYP-D3(BJ) against ωB97M-V": {"on_each_member's_sign": {"agree": 6, "disagree": 0}, "on_each_pair's_order": {"agree": 1, "disagree": 0, "too_close_to_tell": 14}, "mean_difference": -0.377, "mean_absolute_difference_as_percent_of_the_mean_size": 10.2, "mean_absolute_difference_in_changes_between_members_as_percent_of_their_mean_size": 88.0}, "CCSD(T) against ωB97M-V": {"on_each_member's_sign": {"agree": 6, "disagree": 0}, "on_each_pair's_order": {"agree": 7, "disagree": 0, "too_close_to_tell": 8}, "mean_difference": -0.145, "mean_absolute_difference_as_percent_of_the_mean_size": 3.9, "mean_absolute_difference_in_changes_between_members_as_percent_of_their_mean_size": 35.0}}}, {"quantity": "the peak of the total cross section for ionisation by electrons, in Å²", "methods_and_checks": ["The binary-encounter-Bethe (BEB) model, on PySCF's Hartree–Fock orbitals with its threshold moved to DFT's ionisation energy, or on G₀W₀'s levels from ωB97X-D3(BJ). Both have core potentials beyond Ne. On 1 measured peak cross section of a transition metal's compound, BEB on Hartree–Fock's levels is off by 0.30 Å² (2.0%), but that is too few to judge."], "members": [{"member": "WCl5", "BEB on Hartree–Fock's levels": 18.4, "BEB on G₀W₀'s levels": 21.8}, {"member": "WCl4Br", "BEB on Hartree–Fock's levels": 19.3, "BEB on G₀W₀'s levels": 22.8}, {"member": "WCl3Br2", "BEB on Hartree–Fock's levels": 20.2, "BEB on G₀W₀'s levels": 23.8}, {"member": "WCl2Br3", "BEB on Hartree–Fock's levels": 21.0, "BEB on G₀W₀'s levels": 24.8}, {"member": "WClBr4", "BEB on Hartree–Fock's levels": 22.0, "BEB on G₀W₀'s levels": 25.8}, {"member": "WBr5", "BEB on Hartree–Fock's levels": 22.9, "BEB on G₀W₀'s levels": 26.9}], "agreement": {"BEB on G₀W₀'s levels against BEB on Hartree–Fock's levels": {"on_each_member's_sign": {"agree": 6, "disagree": 0}, "on_each_pair's_order": {"agree": 15, "disagree": 0}, "mean_difference": 3.68, "mean_absolute_difference_as_percent_of_the_mean_size": 17.9, "mean_absolute_difference_in_changes_between_members_as_percent_of_their_mean_size": 13.1}}}, {"quantity": "the mean static electronic polarisability, in Å³", "methods_and_checks": ["ωB97M-V without its VV10 term, in PySCF, with all electrons in x2c-TZVPPall and diffuse functions. The polarisability is the electronic part alone, from the dipole in small static fields. The check that follows covers only the members that are marked as within it. On 16 measured polarisabilities (of hydrides, halides, three metallocenes and OsO4), ωB97M-V is off by a mean of 0.31 Å³ (3.6%), which passes the limit of 6% that was set beforehand, as do its trends."], "members": [{"member": "WCl5", "ωB97M-V": 18.8}, {"member": "WCl4Br", "ωB97M-V": 19.6}, {"member": "WCl3Br2", "ωB97M-V": 20.5}, {"member": "WCl2Br3", "ωB97M-V": 21.7}, {"member": "WClBr4", "ωB97M-V": 22.9}, {"member": "WBr5", "ωB97M-V": 24.3}]}]}